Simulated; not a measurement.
{"formula": "NaCdSb", "space_group": "Pnma", "property": "surface energy and band edges", "of": {"face": "(0 0 1)", "termination": "Na, with Sb at 0.64 Å beneath it as cut"}, "method": {"name": "r²SCAN+rVV10 on a slab, with HSE06 for the band edges that are marked so", "program": "dft", "known_error": "In our tests on ten faces, ionisation energies were on average 0.4 eV off in HSE06 and 0.8 in r²SCAN, and up to 1.1 and 1.7 too low (MgO), and seven faces' affinities 0.3 and 0.4 eV off on average, and up to 0.9 and 1.2; the surface energy is untested."}, "notes": ["The cut breaks 10.7 Na–Sb (3.41 Å) and 5.4 Cd–Sb (2.88 Å) bonds per nm², besides 16.1 Na–Cd (3.39 to 3.52 Å) contacts, for the two new faces together.", "The slab is bare and stoichiometric. A learned potential (PET-OMat) chose its cut and starting positions, from which r²SCAN+rVV10 relaxed it, with its middle held. A reconstruction may have been missed.", "The remaining notes are on the crystal's structure and ground state.", "A real form can lie above another if it is made at high pressure or temperature. DFT can also misrank two forms, as r²SCAN puts rutile above anatase, and hcp Co above bcc.", "The ground state's two gaps alone don't show whether spin–orbit coupling has inverted the bands.", "With spin–orbit coupling a gap in r²SCAN+rVV10 is usually too narrow, unless the bands are inverted, so it needn't be nearer the real one than the gap without."], "caution": "Some of these results are doubtful; see the notes after them.", "values": {"surface_energy_J_per_m2": 0.53, "ionisation_energy_eV": 3.41, "electron_affinity_eV": 3.01, "ionisation_energy_hse06_eV": 3.47, "electron_affinity_hse06_eV": 2.85, "gap_at_face_eV": 0.4, "tensile_surface_stress_averaged_over_directions_N_per_m": 0.2, "outer_atoms_move_out_from_slab_middle_A": {"Na": -0.06}}, "structure": {"cell": {"a": 7.922, "b": 4.71, "c": 8.49}, "sites": [["Na", "4c", 0.0148, 0.25, 0.1806], ["Cd", "4c", 0.1495, 0.25, 0.5761], ["Sb", "4c", 0.2747, 0.25, 0.8943]], "relaxed_in": "r²SCAN+rVV10", "starting_structure": "a calculated one from the Materials Project", "slab": {"atoms": 36, "thickness_A": 25.5, "surface_cell": {"a": 4.71, "b": 7.92, "gamma": 90.0}}}, "ground_state": {"method": "r²SCAN+rVV10", "program": "dft", "energy_above_hull_meV_per_atom": 10, "magnetic_order": "none"}, "notes_on_the_results": {"notes": ["The values leave out spin–orbit coupling, which takes the crystal's gap from 0.40 to 0.22 eV, and can move both band edges. If it inverts the bands, the real face may have states that cross the gap.", "The remaining notes are on the crystal's structure and ground state.", "The crystal lies 10 meV per atom above another structure of this formula, one from our own calculations in space group P6_3mc.", "In r²SCAN+rVV10, a gap as narrow as this crystal's is often half the real one, or less."]}, "run_times": {"this_property": ["The learned potential PET-OMat, first guess at the structure, which DFT may not use (12 atoms): 9 s on 4 vCPUs (AMD EPYC).", "The learned potential PET-OMat, screening and relaxations of candidate slabs, 3 runs (at most 128 atoms): from 40 s (1 face) to 4.3 min (13 faces) on 16 vCPUs (AMD EPYC), summing to 6.0 min.", "r²SCAN+rVV10 relaxation in a fixed cell, 8 runs (cell with vacuum): from 18 s (36 atoms, 15 k-points, 2 steps) to 36 s (36 atoms, 15 k-points, 5 steps) on 16 vCPUs (AMD EPYC), summing to 3.4 min.", "r²SCAN+rVV10 single point, 8 runs (cell with vacuum): from 15 s (24 atoms, 24 k-points) to 35 s (36 atoms, 24 k-points) on 16 vCPUs (AMD EPYC), summing to 3.2 min.", "r²SCAN+rVV10 single point, 7 runs: from 10 s (12 atoms, 108 k-points) to 39 s (24 atoms, 12 k-points, cell with vacuum) on 4 vCPUs (AMD EPYC), summing to 2.6 min.", "r²SCAN+rVV10 single point with band energies, 4 runs (36 atoms, cell with vacuum): from 45 s to 68 s (both of those: 24 k-points, bands at 22 k-points) on 16 vCPUs (AMD EPYC), summing to 3.6 min.", "r²SCAN+rVV10 single point with band energies, 2 runs (12 atoms, bands at 1 k-point): 9 s (54 k-points) and 12 s (72 k-points) on 4 vCPUs (AMD EPYC).", "HSE06 single point with band energies (12 atoms, 54 k-points, bands at 2 k-points): 24 s on 16 vCPUs (AMD EPYC).", "HSE06 single point, 4 runs (24 atoms, cell with vacuum): from 47 s (8 k-points) to 68 s (12 k-points) on 16 vCPUs (AMD EPYC), summing to 4.0 min.", "Together these used 5.7 vCPU-hours.", "These runs were for 4 cuts of its faces together."]}}